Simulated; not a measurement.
{"title": "GeH₄(g) → GeH₃* + H*, at two bonded surface atoms (bare In and bare N) on InN(11-20)", "sort": "dissociative adsorption", "process": "epitaxy on InN from the vapour, or its doping, pretreatment or contamination", "equation": "GeH₄(g) → GeH₃* + H*", "surface": "InN(11-20): the unreconstructed a-plane. It is clean. The site is two bonded surface atoms (In and N), which are bare. In the equation, * marks a group on the surface.", "molecules": ["germane"], "series": [{"series": "dissociative adsorption, as the crystal changes (reaction: GeH₄(g) → GeH₃* + H*; face: (11-20); cover of the other sites: none; site: two bonded surface atoms)", "what_changes": "the crystal", "here": "InN, at two bonded surface atoms (bare In and bare N)"}, {"series": "dissociative adsorption, as the reaction changes (crystal: InN; face: (11-20); cover of the other sites: none; at two bonded surface atoms (bare In and bare N))", "what_changes": "the reaction", "here": "GeH₄(g) → GeH₃* + H*"}, {"series": "dissociative adsorption, as the face changes (reaction: GeH₄(g) → GeH₃* + H*; crystal: InN; cover of the other sites: none)", "what_changes": "the face", "here": "(11-20), at two bonded surface atoms (bare In and bare N)"}], "method": {"slab": "The slab has 5 atomic layers, and was built at the bulk's r²SCAN+rVV10 lattice constants. Its lowest layer is held, as is the underside's ending of H. The top's reconstruction and cover were chosen, and weren't tested against others. For this record DFT relaxed all but the 32 held atoms of the slab's 96 (In₄₀N₄₀H₁₆), in a periodic cell of 12.25 by 11.41 Å at 90° (1.40 nm²) that is 25 Å high.", "dft": "Plane-wave PAW DFT in our DFT code, with a cutoff of 510 eV (around which the plane waves fade out), a 2×2 mesh of k-points shifted from Γ by 0.5 and 0.5 of a step, Gaussian smearing of 0.02 eV and a dipole correction. Each gas is one molecule in a box, at the same cutoff. Structures were converged on r²SCAN+rVV10's own forces, to 0.03 eV/Å unless a doubt says otherwise, by our optimiser, in which a learned potential only chooses the next point. Each energy is then a single point with a search for lower electronic states, magnetic ones included. The values in HSE06-D3(BJ), rev-vdW-DF2, RPBE and ωB97M-V are such single points on r²SCAN+rVV10's structures, and not those methods' own minima or saddles. RPBE has no dispersion term, so can put a state that dispersion binds, as it does a large adsorbed molecule, far too high.", "search": "Paths were searched with the potential PET-MAD (PET-MAD-S 1.6, learned from r²SCAN without spin), with D3(BJ) added. From 2 choices of reacting atoms it relaxed 99 poses with the bonds half made, tried to climb from 15 of them to saddles, and drove the bonds from 10 other starts, and found 10 paths, repeats included. The choices were of these sorts: GeH₃ goes to the In atom and H to the N atom; GeH₃ goes to the N atom and H to the In atom. One of the lowest paths was then tried in DFT. Each saddle has a negative curvature in DFT, and was followed down on both sides. A lower path, or another reaction altogether, may exist. Any barrier between the gas and the path's start wasn't searched for in DFT.", "zero_point_terms": "They are harmonic, from the vibrations of 11 atoms at and around the reacting bonds, with all the others held. Each is for r²SCAN+rVV10's own states, and needn't suit a method whose value is between others.", "warnings": "The optimiser's points go through the program's interface for dynamics, which can warn of a trajectory's energy whenever the search jumps to an unrelated structure. A real change of electronic state at a given structure shows against its single point, and is then listed as a doubt."}, "known_errors": ["This sort of step missed our check against measurements. Against 3 measured activation energies of hydrides' and HCl's sticking on Si(001) and Ge(001), with zero-point terms added and the lowest of our mechanisms for each, r²SCAN+rVV10 was off by 0.33 eV on average (98% of their mean size), and too low in each. On the same structures the error was 0.26 eV (77%) in HSE06-D3(BJ), 0.21 eV (62%) in rev-vdW-DF2, 0.19 eV (57%) in RPBE. An apparent activation energy of sticking is only a rough measure of the saddle's energy from the gas.", "In 94 random steps of this kind, a second search with two to four times the tries found a path more than 0.1 eV lower, or one with no barrier, in 6, where barriers averaged 1.0 eV. Six slower ones hadn't ended, and neither search can find a mechanism that wasn't among its routes.", "On our structures, mostly of non-metals, VASP's single points repeated 133 of r²SCAN+rVV10's barriers to 0.008 eV on average (1% of their mean size), and 159 reaction energies to 0.012 eV (1%). A finer k-mesh moved such values by under 0.01 eV on average (under 1%), and by 0.17 eV at most.", "Energies are electronic ones, extrapolated to no smearing, with no zero-point, thermal or entropy terms and no spin–orbit coupling. They hold for this slab and coverage, and the slab's size wasn't varied for this case."], "reacting_bonds": {"site_and_mechanism": "GeH₃ goes to the N atom and H to the In atom", "bonds_to_form": ["Ge97–N7", "H98–In10"], "bonds_to_break": ["Ge97–H98"]}, "outcome": "One saddle was found on the path.", "values": [{"quantity": "barrier", "definition": "The energy of the saddle less that of the path's start.", "eV": {"r²SCAN+rVV10": 0.6, "HSE06-D3(BJ)": 0.57, "rev-vdW-DF2": 0.65, "RPBE": 0.71, "ωB97M-V": 0.7}, "agreement": "The slab's 4 methods with dispersion span 0.13 eV, or 22% of r²SCAN+rVV10's value.", "zero_point_term_to_add_eV": {"r²SCAN+rVV10": -0.06}}, {"quantity": "saddle's energy from the gas", "definition": "The energy of the saddle less that of the reactants apart. It's negative where the saddle lies below the gas's level.", "eV": {"r²SCAN+rVV10": 0.08, "HSE06-D3(BJ)": -0.03, "rev-vdW-DF2": 0.26, "RPBE": 0.85, "ωB97M-V": 0.16}, "agreement": "The slab's 4 methods with dispersion lie on both sides of zero, and span 0.29 eV. RPBE, without dispersion, has the same sign as r²SCAN+rVV10.", "zero_point_term_to_add_eV": {"r²SCAN+rVV10": -0.03}}, {"quantity": "reverse barrier", "definition": "The energy of the saddle less that of the path's end.", "eV": {"r²SCAN+rVV10": 1.67, "HSE06-D3(BJ)": 1.68, "rev-vdW-DF2": 1.58, "RPBE": 1.48, "ωB97M-V": 1.87}, "agreement": "The slab's 4 methods with dispersion span 0.29 eV, or 17% of r²SCAN+rVV10's value.", "zero_point_term_to_add_eV": {"r²SCAN+rVV10": -0.04}}, {"quantity": "largest rise", "definition": "Each method's own largest rise from one state to a later one, between the reactants and the products, among the states that it calculated. In r²SCAN+rVV10 it's from the path's start to the saddle.", "eV": {"r²SCAN+rVV10": 0.6, "HSE06-D3(BJ)": 0.57, "rev-vdW-DF2": 0.65, "RPBE": 0.85, "ωB97M-V": 0.7}, "agreement": "The slab's 4 methods with dispersion span 0.13 eV, or 22% of r²SCAN+rVV10's value.", "zero_point_term_to_add_eV": {"r²SCAN+rVV10": -0.06}}, {"quantity": "adsorption energy", "definition": "The energy of the path's start less that of the reactants apart. It's negative where the gas binds, before it reacts. Only places near the reacting sites were searched.", "eV": {"r²SCAN+rVV10": -0.52, "HSE06-D3(BJ)": -0.6, "rev-vdW-DF2": -0.39, "RPBE": 0.14, "ωB97M-V": -0.54}, "agreement": "The slab's 4 methods with dispersion agree on the sign, and span 0.21 eV, or 40% of r²SCAN+rVV10's value. RPBE, without dispersion, has the opposite sign to r²SCAN+rVV10.", "zero_point_term_to_add_eV": {"r²SCAN+rVV10": 0.03}}, {"quantity": "reaction energy", "definition": "The energy of the path's end less that of the reactants apart. It's negative where the step releases energy. The product is the minimum in which this path ends, and may not be the lowest.", "eV": {"r²SCAN+rVV10": -1.58, "HSE06-D3(BJ)": -1.71, "rev-vdW-DF2": -1.32, "RPBE": -0.63, "ωB97M-V": -1.71}, "agreement": "The slab's 4 methods with dispersion agree on the sign, and span 0.39 eV, or 25% of r²SCAN+rVV10's value. RPBE, without dispersion, has the same sign as r²SCAN+rVV10.", "zero_point_term_to_add_eV": {"r²SCAN+rVV10": 0.0}}, {"quantity": "reaction energy to the lowest product found", "definition": "The same equation's energy, to the lowest product of a separate search over sites and conformers, which a learned potential proposed and DFT relaxed. No path to that product was calculated. This case's series take this value. Its route or site, before it relaxed: GeH₃ goes to the In atom and H to the N atom. In it N7 is bonded to H98, In5, In25 and In10; In10 is bonded to N12, N24, N7 and Ge97; Ge97 is bonded to H99, H100, H101 and In10; H98 is bonded to N7.", "eV": {"r²SCAN+rVV10": -2.13, "HSE06-D3(BJ)": -2.33, "rev-vdW-DF2": -1.92, "RPBE": -1.36, "ωB97M-V": -2.27}, "agreement": "The slab's 4 methods with dispersion agree on the sign, and span 0.41 eV, or 19% of r²SCAN+rVV10's value. RPBE, without dispersion, has the same sign as r²SCAN+rVV10."}], "rate_constants": {"about": "log₁₀ of rates in s⁻¹ over one saddle at one site, by harmonic transition-state theory. Each takes its method's energies, and r²SCAN+rVV10's quantum vibrations of the atoms that the zero-point terms cover, with those under 50 cm⁻¹ raised to that. The spread is that of the methods with dispersion. It isn't the whole error, since tunnelling, other paths, anharmonic motion and the other atoms' entropy are left out. None is given where a barrier is too low for the theory, or from a molecule that the method binds by under 3kT. They haven't been checked against measurements, and aren't rates of growth or etching.", "tables": [{"of": "From the gas over the saddle. It's for a free site and an ideal gas at 1 Torr, and holds while adsorbed molecules mostly desorb again. None is given where they would mostly fill the site.", "rates": [{"celsius": 400, "log10_per_second": {"r²SCAN+rVV10": 1.7, "HSE06-D3(BJ)": 2.6, "rev-vdW-DF2": 0.4, "RPBE": -4.0, "ωB97M-V": 1.2}, "spread_in_decades": 2.2}, {"celsius": 550, "log10_per_second": {"r²SCAN+rVV10": 1.9, "HSE06-D3(BJ)": 2.6, "rev-vdW-DF2": 0.8, "RPBE": -2.8, "ωB97M-V": 1.5}, "spread_in_decades": 1.8}, {"celsius": 700, "log10_per_second": {"r²SCAN+rVV10": 2.1, "HSE06-D3(BJ)": 2.7, "rev-vdW-DF2": 1.1, "RPBE": -1.9, "ωB97M-V": 1.7}, "spread_in_decades": 1.6}]}, {"of": "From the path's start over the saddle. The molecule can desorb instead, so this doesn't rank gases by how readily they react.", "rates": [{"celsius": 400, "log10_per_second": {"r²SCAN+rVV10": 7.9, "HSE06-D3(BJ)": 8.1, "rev-vdW-DF2": 7.5, "RPBE": null, "ωB97M-V": 7.1}, "spread_in_decades": 1.0}, {"celsius": 550, "log10_per_second": {"r²SCAN+rVV10": 8.6, "HSE06-D3(BJ)": 8.8, "rev-vdW-DF2": 8.3, "RPBE": null, "ωB97M-V": 8.0}, "spread_in_decades": 0.8}, {"celsius": 700, "log10_per_second": {"r²SCAN+rVV10": 9.1, "HSE06-D3(BJ)": 9.2, "rev-vdW-DF2": 8.8, "RPBE": null, "ωB97M-V": 8.6}, "spread_in_decades": 0.6}]}, {"of": "Backwards from the path's end over the saddle.", "rates": [{"celsius": 400, "log10_per_second": {"r²SCAN+rVV10": 0.4, "HSE06-D3(BJ)": 0.4, "rev-vdW-DF2": 1.1, "RPBE": 1.8, "ωB97M-V": -1.1}, "spread_in_decades": 2.2}, {"celsius": 550, "log10_per_second": {"r²SCAN+rVV10": 2.7, "HSE06-D3(BJ)": 2.6, "rev-vdW-DF2": 3.2, "RPBE": 3.8, "ωB97M-V": 1.4}, "spread_in_decades": 1.8}, {"celsius": 700, "log10_per_second": {"r²SCAN+rVV10": 4.2, "HSE06-D3(BJ)": 4.2, "rev-vdW-DF2": 4.7, "RPBE": 5.2, "ωB97M-V": 3.2}, "spread_in_decades": 1.5}]}]}, "states": {"about": "All of these are r²SCAN+rVV10's, unless a key names another method. An atom's number is its place in the cell, and a bonded neighbour is any atom within about 1.3 times the sum of the covalent radii, which at a saddle can be a mere contact. Energies count from the surface before the step, with any arriving gas far away. An imaginary wavenumber is from DFT's curvature along a direction that the optimiser's model gave, so its size is a lower limit. Stiff vibrations are the harmonic ones above 1300 cm⁻¹, of the atoms around the reacting bonds alone. A slab's gap and edges are those of the whole thin slab at its k-points, surface states and underside included, so they aren't the material's own. Those points omit Γ, so they can overstate even the slab's gap, and serve only to compare states. Where a molecule has no bound empty level, its LUMO is a state of its box. The dipole is the whole cell's, and is positive where its positive end is on top.", "in_order": [{"state": "the surface before the step", "is": "a minimum", "bonded_neighbours_Å": {"N7": "In5 2.06, In10 2.08, In25 2.14", "In10": "N12 2.06, N7 2.08, N24 2.14"}, "bader_charges_e": {"N7": -1.43, "In10": 1.43}, "gap_eV": {"r²SCAN+rVV10": 1.49, "HSE06-D3(BJ)": 2.12}, "band_edges_from_the_vacuum_eV": {"r²SCAN+rVV10": {"highest_filled": -5.57, "lowest_empty": -4.07}, "HSE06-D3(BJ)": {"highest_filled": -5.9, "lowest_empty": -3.78}}, "dipole_e_Å": 0.39}, {"state": "the arriving gas", "is": "a molecule of GeH₄", "lengths_Å": {"Ge97–H98": 1.52}, "stiff_vibrations_per_cm": [2165, 2175, 2176, 2176], "bonded_neighbours_Å": {"Ge97": "H98 1.52, H101 1.52, H100 1.52, H99 1.52", "H98": "Ge97 1.52"}, "bader_charges_e": {"Ge97": 1.32, "H98": -0.33}, "homo_lumo_gap_eV": {"r²SCAN+rVV10": 8.5, "HSE06-D3(BJ)": 8.66}}, {"state": "the path's start", "is": "a minimum", "energy_eV": -0.52, "lengths_Å": {"Ge97–N7": 3.12, "H98–In10": 3.98, "Ge97–H98": 1.52}, "stiff_vibrations_per_cm": [2023, 2045, 2142, 2184], "bonded_neighbours_Å": {"N7": "In5 2.07, In10 2.08, In25 2.15", "In10": "N12 2.06, N7 2.08, N24 2.14", "Ge97": "H98 1.52, H99 1.53, H100 1.54, H101 1.54", "H98": "Ge97 1.52"}, "bader_charges_e": {"N7": -1.44, "In10": 1.42, "Ge97": 1.39, "H98": -0.3, "sum over the atoms from the gas": 0.03}, "gap_eV": {"r²SCAN+rVV10": 1.5, "HSE06-D3(BJ)": 2.14}, "dipole_e_Å": 0.58}, {"state": "the saddle", "is": "a saddle", "energy_eV": 0.08, "lengths_Å": {"Ge97–N7": 2.05, "H98–In10": 2.12, "Ge97–H98": 1.71}, "angles_deg": {"H98–Ge97–N7": 80, "Ge97–H98–In10": 102}, "imaginary_wavenumber_per_cm": 227, "stiff_vibrations_per_cm": [1564, 1932, 2047], "bonded_neighbours_Å": {"N7": "Ge97 2.05, In5 2.10, In25 2.15, In10 2.19", "In10": "N12 2.06, N24 2.12, N7 2.19, H98 2.12", "Ge97": "H101 1.54, H99 1.57, H100 1.64, H98 1.71, N7 2.05", "H98": "Ge97 1.71, In10 2.12"}, "bader_charges_e": {"N7": -1.5, "In10": 1.47, "Ge97": 1.53, "H98": -0.42, "sum over the atoms from the gas": 0.01}, "gap_eV": {"r²SCAN+rVV10": 1.49, "HSE06-D3(BJ)": 2.13}, "dipole_e_Å": 0.34, "other_bonds_since_the_reactants": "In13–H100 formed"}, {"state": "the path's end", "is": "a minimum", "energy_eV": -1.58, "lengths_Å": {"Ge97–N7": 1.84, "H98–In10": 1.72, "Ge97–H98": 3.71}, "stiff_vibrations_per_cm": [1779, 1912, 1963, 2139], "bonded_neighbours_Å": {"N7": "Ge97 1.84, In5 2.13, In25 2.20, In10 2.34", "In10": "H98 1.72, N12 2.09, N24 2.19, N7 2.34", "Ge97": "H99 1.52, H100 1.55, H101 1.56, N7 1.84", "H98": "In10 1.72"}, "bader_charges_e": {"N7": -1.56, "In10": 1.41, "Ge97": 1.54, "H98": -0.34, "sum over the atoms from the gas": 0.14}, "gap_eV": {"r²SCAN+rVV10": 1.3, "HSE06-D3(BJ)": 1.96}, "dipole_e_Å": 0.46}]}, "structures": {"about": "Positions in Å of the reacting groups and the atoms that hold them, with the vacuum along +z. The slab is periodic in its plane, so two bonded atoms may be printed a cell apart. The minima and saddles are r²SCAN+rVV10's.", "the path's start": "In5 5.29 3.01 14.32; N7 5.07 5.05 14.54; In10 6.97 5.88 14.33; N12 7.17 7.92 14.55; In13 5.26 8.72 14.36; N24 8.17 5.05 12.76; In25 4.06 5.74 12.78; Ge97 3.40 6.42 16.80; H98 4.52 5.65 17.46; H99 2.49 7.09 17.83; H100 3.95 7.53 15.89; H101 2.53 5.46 15.96", "the saddle": "In5 5.30 2.99 14.32; N7 5.10 5.08 14.50; In10 7.15 5.85 14.43; N12 7.17 7.92 14.51; In13 5.22 8.65 14.42; N24 8.17 5.02 12.77; In25 4.04 5.78 12.76; Ge97 4.89 5.85 16.38; H98 6.54 5.43 16.42; H99 5.18 6.63 17.71; H100 4.31 7.21 15.69; H101 3.76 4.88 16.81", "the path's end": "In5 5.30 2.96 14.31; N7 5.06 5.06 14.53; In10 7.28 5.79 14.71; N12 7.14 7.86 14.49; In13 5.28 8.70 14.34; N24 8.12 5.06 12.82; In25 4.07 5.77 12.70; Ge97 4.13 5.66 16.00; H98 7.79 5.04 16.18; H99 4.65 5.09 17.31; H100 4.21 7.21 16.03; H101 2.61 5.34 15.88"}, "run_times": ["relaxations with the learned potential PET-MAD and D3(BJ) (96 atoms): 22 s on 8 vCPUs (Intel Xeon).", "search for the step's paths with the learned potential PET-MAD and D3(BJ) (101 atoms): 2,447 s on 16 vCPUs (AMD EPYC).", "r²SCAN+rVV10 relaxation in our DFT code, with the learned potential PET-MAD choosing the steps, 4 runs (96 to 101 atoms): 63 to 77 s each on 16 vCPUs (AMD EPYC).", "r²SCAN+rVV10 single point in our DFT code, with a search for lower electronic states, 7 runs (96 to 101 atoms): 106 to 242 s each on 16 vCPUs (AMD EPYC, Intel Xeon).", "r²SCAN+rVV10 relaxation of a molecule in our DFT code, with the learned potential PET-MAD choosing the steps (5 atoms): 18 s on 8 vCPUs (AMD EPYC).", "r²SCAN+rVV10 single point of a molecule in our DFT code, with a search for lower electronic states (5 atoms): 19 s on 8 vCPUs (AMD EPYC).", "r²SCAN+rVV10 search for saddles and their ends in our DFT code, with the learned potential PET-MAD choosing the steps (101 atoms): 742 s on 16 vCPUs (AMD EPYC).", "search for the lowest product with the learned potential PET-MAD and D3(BJ) (101 atoms): 159 s on 16 vCPUs (Intel Xeon).", "rev-vdW-DF2 single point in our DFT code, with a search for lower electronic states, 2 runs (96 to 101 atoms): 73 to 205 s each on 16 vCPUs (AMD EPYC, Intel Xeon).", "RPBE single point in our DFT code, with a search for lower electronic states, 2 runs (96 to 101 atoms): 72 to 167 s each on 16 vCPUs (AMD EPYC, Intel Xeon).", "HSE06-D3(BJ) single point in our DFT code, with a search for lower electronic states, 2 runs (96 to 101 atoms): 580 to 626 s each on 16 vCPUs (AMD EPYC).", "ωB97M-V single point in our DFT code, with a search for lower electronic states, 2 runs (96 to 101 atoms): 2,234 to 2,479 s each on 16 vCPUs (AMD EPYC).", "rev-vdW-DF2 single point of a molecule in our DFT code, with a search for lower electronic states (5 atoms): 11 s on 8 vCPUs (AMD EPYC).", "RPBE single point of a molecule in our DFT code, with a search for lower electronic states (5 atoms): 6 s on 8 vCPUs (AMD EPYC).", "HSE06-D3(BJ) single point of a molecule in our DFT code, with a search for lower electronic states (5 atoms): 16 s on 8 vCPUs (AMD EPYC).", "ωB97M-V single point of a molecule in our DFT code, with a search for lower electronic states (5 atoms): 36 s on 8 vCPUs (AMD EPYC).", "rev-vdW-DF2 single points on 3 structures in our DFT code, with a search for lower electronic states (101 atoms): 248 s on 16 vCPUs (AMD EPYC).", "RPBE single points on 3 structures in our DFT code, with a search for lower electronic states (101 atoms): 811 s on 16 vCPUs (Intel Xeon).", "HSE06-D3(BJ) single points on 3 structures in our DFT code, with a search for lower electronic states (101 atoms): 62 s on one H100.", "ωB97M-V single points on 3 structures in our DFT code, with a search for lower electronic states (101 atoms): 188 s on one H100.", "r²SCAN+rVV10 force constants by finite differences in our DFT code, 4 runs (96 to 101 atoms): 477 to 1,879 s each on 16 vCPUs (AMD EPYC, Intel Xeon).", "r²SCAN+rVV10 force constants by finite differences in our DFT code (5 atoms): 53 s on 8 vCPUs (AMD EPYC)."]}